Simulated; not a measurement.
{"material": "amorphous Zn₆₁In₃₉ oxide", "family": "amorphous oxide semiconductors", "design": {"base": "Zn", "second": "In", "second_percent": 39, "third": null, "third_percent": 0, "fourth": null, "fourth_percent": 0}, "nominal_atomic_percent": {"In": 17.77, "O": 54.44, "Zn": 27.79}, "method": "One cell of this glass, which learned potentials quenched from the melt and DFT then relaxed. One cell's values scatter about the glass's. Springs kept the hot anions from pairing. So fast a quench leaves more disorder than a real glass has, and the composition may really crystallise or unmix. VASP then calculated the cells in r²SCAN+rVV10 at one k-point, without spin. A cell counts as relaxed if no force is over 0.15 eV/Å. A learned potential proposes how the ions follow a strain or a field, and directions in which it slides are pinned. That can leave one cell's modulus a fifth too high. The moduli are Voigt's averages, an upper bound. Neighbours are counted within 1.32 times the cation's usual distance to its three nearest anions, and their means are over the cations. The mean bond length averages each kind of bond's median. The formation energy is from the elements' crystals and molecules, whose runs had their own cutoff and k-meshes, with no correction. The electrons' responses are plain r²SCAN's. ε∞ is from our DFT code, by perturbation theory on a 3×3×3 mesh, with the cells as VASP had relaxed them. The ions' part of κ is VASP's, with Born charges from a finite field at one k-point. The spectrum is VASP's, of independent electrons on a 3×3×3 mesh, with the empty bands raised by HSE06's shift. Tauc's line is fitted where α is 30,000 to 200,000 per cm, and no gap is given where it ends well below the cells' lowest transitions. The index is at 633 nm, from our DFT code's ε∞, with that spectrum's dispersion.", "check_against_measurements": {"summary": "Against measurements on dense films and bulk glasses of oxides and oxynitrides, this method's mean error, and its root-mean-square error in a change, were: density 1% low and 5% (45 cases); Young's modulus 18% low and 21% (29 cases); index 1% high and 3% (34 cases); dielectric constant κ 3% low and 37% (76 cases); Tauc gap 13% low and 23% (31 cases, and 1 with no value). Over amorphous materials of all sorts, they were 1% high and 2% for 50 bond lengths, and 1% high and 13% for 53 coordination numbers. No formation energy or thermal conductivity was compared. Those cases had ε∞ from VASP's finite field at one k-point, so the index and κ with our DFT code's ε∞ haven't been compared with measurements.", "properties": {"density": {"bar": "met", "least_change_taken_as_resolved": "12%"}, "Young's modulus": {"bar": "missed, with an error in a change of 21% (23% among films), against a bar of 11% and 64% for predicting no change", "least_change_taken_as_resolved": "26%"}, "refractive index": {"bar": "missed, with an error in a change of 4.1% among films, against a bar of 3.5% and 19% for predicting no change", "least_change_taken_as_resolved": "7%"}, "dielectric constant κ": {"bar": "missed, with an error in a change of 37% (45% among films), against a bar of 15% and 90% for predicting no change", "least_change_taken_as_resolved": "57%"}, "mean bond length": {"bar": "missed, with an error in a change of 2.7% among films, against a bar of 2% and 22% for predicting no change", "least_change_taken_as_resolved": "4%"}, "mean coordination number": {"bar": "missed, with an error in a change of 13% (15% among films), against a bar of 10% and 69% for predicting no change", "least_change_taken_as_resolved": "17%"}}}, "atoms_in_the_cell": {"In": 18, "O": 55, "Zn": 28}, "density_g_per_cm3": 6.171, "youngs_modulus_gpa": 102.03, "mean_coordination": 4.826, "mean_bond_length_angstrom": 2.07, "formation_energy_ev_per_atom": -1.626, "static_dielectric_constant": 14.4, "refractive_index": 2.226, "bulk_modulus_gpa": 105.388, "shear_modulus_gpa": 38.109, "electronic_dielectric_constant": 4.507, "hse06_gap_between_levels_at_gamma_ev": 2.027, "failures": [], "structure_from_the_learned_potential": {"cubic_cell_side_angstrom": 10.896, "positions_angstrom": {"In": [[2.423, 0.124, 8.293], [1.975, 10.82, 0.967], [2.779, 5.407, 9.76], [3.194, 6.474, 2.258], [5.502, 8.533, 7.774], [0.412, 4.733, 1.863], [7.967, 8.671, 9.903], [4.628, 3.531, 4.101], [9.104, 5.783, 10.434], [9.958, 0.768, 8.065], [4.963, 10.632, 10.728], [0.091, 2.928, 10.171], [10.151, 1.803, 2.493], [6.855, 7.084, 2.199], [0.566, 5.606, 7.528], [0.335, 7.066, 4.944], [5.955, 5.481, 9.772], [4.487, 0.66, 5.887]], "O": [[5.956, 9.115, 9.703], [2.17, 0.806, 6.102], [5.95, 2.284, 5.555], [8.858, 2.991, 3.675], [0.578, 10.129, 8.051], [1.594, 4.12, 0.174], [4.369, 9.509, 4.971], [10.42, 6.432, 1.059], [7.594, 0.142, 4.259], [10.129, 7.202, 6.833], [0.944, 3.065, 3.075], [10.875, 4.887, 5.572], [6.055, 1.411, 10.399], [10.18, 8.373, 3.634], [5.159, 5.06, 5.553], [6.53, 3.806, 8.567], [6.722, 7.599, 6.364], [1.375, 6.043, 3.287], [3.61, 4.441, 2.48], [0.276, 9.299, 0.949], [2.603, 9.426, 2.346], [2.33, 4.488, 7.938], [3.913, 1.439, 3.878], [6.192, 10.442, 6.752], [9.474, 10.38, 6.267], [7.531, 5.591, 3.429], [2.881, 3.528, 5.437], [3.505, 9.181, 7.67], [4.887, 7.474, 2.679], [1.29, 8.964, 5.172], [9.138, 2.216, 9.5], [2.636, 6.959, 0.328], [4.374, 4.117, 10.314], [4.465, 6.705, 8.853], [9.625, 3.731, 1.044], [5.549, 10.413, 1.853], [7.237, 5.517, 0.615], [7.99, 8.526, 1.105], [1.418, 7.076, 8.955], [8.638, 0.604, 1.467], [10.101, 4.673, 8.929], [8.897, 2.182, 6.752], [3.532, 1.377, 0.868], [7.383, 8.565, 3.687], [7.57, 6.677, 9.031], [8.83, 10.539, 9.569], [2.18, 6.639, 6.089], [0.408, 0.452, 3.715], [7.996, 4.875, 6.407], [9.846, 7.769, 9.769], [0.371, 1.23, 0.62], [0.962, 1.87, 8.512], [3.957, 1.588, 7.928], [6.16, 2.887, 2.646], [3.005, 10.032, 10.154]], "Zn": [[1.997, 1.558, 4.119], [0.954, 9.486, 3.297], [8.305, 6.653, 7.216], [6.282, 3.828, 6.658], [7.9, 1.278, 10.61], [1.487, 4.357, 4.467], [7.748, 0.637, 6.243], [8.94, 9.508, 4.61], [7.443, 10.19, 2.379], [10.817, 8.395, 8.204], [9.979, 10.613, 0.244], [3.085, 8.15, 9.376], [2.958, 8.463, 5.926], [8.504, 3.545, 8.175], [6.791, 6.07, 5.087], [6.314, 9.208, 5.119], [7.814, 4.097, 2.185], [5.01, 1.372, 2.203], [4.368, 9.355, 3.036], [9.28, 3.752, 5.396], [7.234, 1.981, 4.002], [0.751, 7.631, 10.844], [9.74, 8.09, 1.822], [3.463, 5.276, 6.432], [2.305, 2.648, 7.167], [0.501, 10.599, 5.82], [3.33, 3.294, 0.947], [5.093, 2.56, 9.202]]}}, "structure_relaxed_by_dft": {"cubic_cell_side_angstrom": 10.873, "positions_angstrom": {"In": [[2.41, 0.135, 8.29], [1.967, 10.782, 0.987], [2.774, 5.394, 9.748], [3.154, 6.516, 2.274], [5.481, 8.517, 7.746], [0.402, 4.719, 1.869], [7.93, 8.661, 9.871], [4.624, 3.543, 4.087], [9.078, 5.794, 10.396], [9.93, 0.769, 8.055], [4.938, 10.603, 10.703], [0.09, 2.921, 10.153], [10.134, 1.792, 2.479], [6.836, 7.047, 2.188], [0.563, 5.588, 7.517], [0.339, 7.048, 4.941], [5.937, 5.469, 9.733], [4.478, 0.672, 5.888]], "O": [[5.912, 9.077, 9.691], [2.163, 0.816, 6.081], [5.947, 2.28, 5.547], [8.846, 2.949, 3.678], [0.565, 10.125, 8.077], [1.586, 4.118, 0.184], [4.363, 9.51, 4.971], [10.401, 6.408, 1.045], [7.54, 0.109, 4.268], [10.108, 7.187, 6.809], [0.947, 3.054, 3.077], [10.865, 4.862, 5.572], [6.031, 1.406, 10.392], [10.151, 8.332, 3.628], [5.164, 5.07, 5.531], [6.517, 3.8, 8.547], [6.721, 7.607, 6.343], [1.351, 6.036, 3.286], [3.604, 4.471, 2.484], [0.281, 9.273, 0.95], [2.606, 9.339, 2.331], [2.326, 4.483, 7.931], [3.924, 1.44, 3.873], [6.17, 10.431, 6.771], [9.458, 10.363, 6.255], [7.533, 5.561, 3.413], [2.907, 3.533, 5.436], [3.491, 9.185, 7.655], [4.882, 7.458, 2.681], [1.272, 8.954, 5.175], [9.116, 2.213, 9.484], [2.646, 6.956, 0.321], [4.367, 4.111, 10.299], [4.447, 6.677, 8.788], [9.602, 3.689, 1.06], [5.548, 10.385, 1.84], [7.218, 5.501, 0.599], [7.96, 8.483, 1.088], [1.405, 7.056, 8.926], [8.623, 0.586, 1.471], [10.081, 4.665, 8.919], [8.888, 2.174, 6.737], [3.508, 1.369, 0.88], [7.378, 8.505, 3.684], [7.535, 6.678, 9.004], [8.788, 10.519, 9.549], [2.186, 6.625, 6.062], [0.423, 0.43, 3.67], [7.995, 4.862, 6.396], [9.815, 7.768, 9.737], [0.371, 1.217, 0.611], [0.964, 1.885, 8.492], [3.954, 1.58, 7.913], [6.148, 2.89, 2.63], [2.98, 10.011, 10.142]], "Zn": [[2.007, 1.542, 4.086], [0.95, 9.43, 3.28], [8.291, 6.643, 7.196], [6.281, 3.832, 6.634], [7.875, 1.281, 10.599], [1.507, 4.344, 4.466], [7.714, 0.654, 6.244], [8.919, 9.456, 4.625], [7.44, 10.138, 2.372], [10.797, 8.388, 8.169], [9.962, 10.579, 0.225], [3.077, 8.135, 9.354], [2.951, 8.452, 5.912], [8.482, 3.544, 8.153], [6.787, 6.089, 5.062], [6.311, 9.229, 5.092], [7.805, 4.067, 2.162], [5.009, 1.371, 2.189], [4.374, 9.348, 3.037], [9.271, 3.737, 5.379], [7.213, 1.959, 3.987], [0.749, 7.617, 10.806], [9.716, 8.066, 1.814], [3.486, 5.287, 6.45], [2.302, 2.656, 7.143], [0.498, 10.604, 5.789], [3.326, 3.298, 0.963], [5.079, 2.556, 9.186]]}}, "run_times": ["r²SCAN response to a field in our DFT code, 4 runs (101 atoms): 30 to 37 s each on one H100."]}